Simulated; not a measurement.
{"series": "Loss of vinyl from M(vinyl)Cl3 as a radical, in the gas", "what_changes": "the central atom, M", "about": "These values are gathered from the members' own records, and the series may have further members that aren't given here. A pair of members is compared in the methods that have both. The methods disagree on it if two put it in opposite orders, each by more than any stated margin, and it's otherwise too close to tell if one is within that margin. Signs are counted likewise. A percentage is null where the mean size is within the margin. Agreement between methods doesn't show that they're right.", "quantities": [{"quantity": "the reaction's enthalpy at 298 K, in kJ/mol", "methods_and_checks": [{"for": ["Ti(vinyl)Cl3", "Zr(vinyl)Cl3", "Hf(vinyl)Cl3", "V(vinyl)Cl3"], "about": "Single points, in Gaussian bases, on PBE0-D3(BJ) structures, with shared vibrational and spin–orbit terms. CCSD(T) is in a triple-zeta basis, with MP2's correction to quadruple zeta. A member may never have been made. The check that follows covers only the members that are marked as within it. On 30 measured transition metals' bond enthalpies (nearly all to F, Cl or methyl, and none of them to Zr or Hf), ωB97M-V is off by a mean of 18 kJ/mol (4.8%), and passes the marks that were set beforehand."}, {"for": ["Si(vinyl)Cl3", "Ge(vinyl)Cl3", "Sn(vinyl)Cl3"], "about": "Single points, in Gaussian bases, on PBE0-D3(BJ) structures, with shared vibrational and spin–orbit terms. CCSD(T) is in a triple-zeta basis, with MP2's correction to quadruple zeta. A member may never have been made. The check that follows covers only the members that are marked as within it. On 36 measured main-group bond enthalpies (nearly all to H, halogens or alkyls, and none of them to Ga or In), ωB97M-V is off by a mean of 10 kJ/mol (3.1%), and passes the marks that were set beforehand."}], "members": [{"member": "Ti(vinyl)Cl3", "ωB97M-V": 232.7, "PBE0-D3(BJ)": 240.1, "r²SCAN-D4": 254.8, "ωB97M(2)": 254.5, "CCSD(T)": 256.9}, {"member": "Zr(vinyl)Cl3", "ωB97M-V": 329.5, "PBE0-D3(BJ)": 321.6, "r²SCAN-D4": 313.5, "ωB97M(2)": 332.3, "CCSD(T)": 329.4}, {"member": "Hf(vinyl)Cl3", "ωB97M-V": 355.6, "PBE0-D3(BJ)": 346.7, "r²SCAN-D4": 335.6, "ωB97M(2)": 359.5, "CCSD(T)": 354.2}, {"member": "V(vinyl)Cl3", "note": "ωB97M-V's reaction energy is 26 kJ/mol below CCSD(T)'s 229 (both electronic), so the main value is unsure. The DFT code warned of VCl3 in CCSD(T) (reference not lowest), so that method's value is less sure.", "ωB97M-V": 190.9, "PBE0-D3(BJ)": 199.7, "r²SCAN-D4": 220.7, "ωB97M(2)": 225.7, "CCSD(T)": 217.4}, {"member": "Si(vinyl)Cl3", "ωB97M-V": 425.3, "PBE0-D3(BJ)": 403.4, "r²SCAN-D4": 384.9, "ωB97M(2)": 428.2, "CCSD(T)": 420.8}, {"member": "Ge(vinyl)Cl3", "ωB97M-V": 351.7, "PBE0-D3(BJ)": 341.5, "r²SCAN-D4": 322.6, "ωB97M(2)": 364.7, "CCSD(T)": 362.9}, {"member": "Sn(vinyl)Cl3", "ωB97M-V": 309.2, "PBE0-D3(BJ)": 296.3, "r²SCAN-D4": 277.3, "ωB97M(2)": 318.2, "CCSD(T)": 314.3}], "agreement": {"margin": 4.0, "all methods": {"on_each_member's_sign": {"agree": 7, "disagree": 0}, "on_each_pair's_order": {"agree": 20, "disagree": 1}}, "PBE0-D3(BJ) against ωB97M-V": {"on_each_member's_sign": {"agree": 7, "disagree": 0}, "on_each_pair's_order": {"agree": 20, "disagree": 0, "too_close_to_tell": 1}, "mean_difference": -6.51, "mean_absolute_difference_as_percent_of_the_mean_size": 3.6, "mean_absolute_difference_in_changes_between_members_as_percent_of_their_mean_size": 13.6}, "r²SCAN-D4 against ωB97M-V": {"on_each_member's_sign": {"agree": 7, "disagree": 0}, "on_each_pair's_order": {"agree": 20, "disagree": 0, "too_close_to_tell": 1}, "mean_difference": -12.2, "mean_absolute_difference_as_percent_of_the_mean_size": 8.6, "mean_absolute_difference_in_changes_between_members_as_percent_of_their_mean_size": 33.5}, "ωB97M(2) against ωB97M-V": {"on_each_member's_sign": {"agree": 7, "disagree": 0}, "on_each_pair's_order": {"agree": 20, "disagree": 0, "too_close_to_tell": 1}, "mean_difference": 12.6, "mean_absolute_difference_as_percent_of_the_mean_size": 4.0, "mean_absolute_difference_in_changes_between_members_as_percent_of_their_mean_size": 14.4}, "CCSD(T) against ωB97M-V": {"on_each_member's_sign": {"agree": 7, "disagree": 0}, "on_each_pair's_order": {"agree": 20, "disagree": 0, "too_close_to_tell": 1}, "mean_difference": 8.71, "mean_absolute_difference_as_percent_of_the_mean_size": 3.3, "mean_absolute_difference_in_changes_between_members_as_percent_of_their_mean_size": 15.7}}}, {"quantity": "the length of the bond that breaks, in Å", "methods_and_checks": ["Relaxed in PBE0-D3(BJ), in the DFT code. On 33 measured gas-phase bond lengths, PBE0-D3(BJ) is off by a mean of 0.009 Å (0.5%), and passes the marks that were set beforehand."], "members": [{"member": "Ti(vinyl)Cl3", "PBE0-D3(BJ)": 2.012}, {"member": "Zr(vinyl)Cl3", "PBE0-D3(BJ)": 2.143}, {"member": "Hf(vinyl)Cl3", "PBE0-D3(BJ)": 2.157}, {"member": "V(vinyl)Cl3", "PBE0-D3(BJ)": 1.957}, {"member": "Si(vinyl)Cl3", "PBE0-D3(BJ)": 1.835}, {"member": "Ge(vinyl)Cl3", "PBE0-D3(BJ)": 1.911}, {"member": "Sn(vinyl)Cl3", "PBE0-D3(BJ)": 2.103}]}]}